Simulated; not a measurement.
{"formula": "RhCuIn2", "space_group": "P4/mmm", "property": "electric field gradients and quadrupole couplings", "method": {"name": "r²SCAN", "program": "dft", "known_error": "In our tests on 74 crystals, 83 quadrupole couplings of various elements lay typically 10% from the measured ones, and within 25% four times in five, though small ones can be far off."}, "notes": ["The gradients are for atoms at rest. Vzz is the tensor's principal value of largest size. A coupling is the size of eQVzz/h, for the isotope's tabulated quadrupole moment Q (Stone, IAEA, INDC(NDS)-0833, 2021).", "Spin–orbit coupling is left out, which can move the gradients at and beside In. In our tests it moved some heavy elements' by next to nothing, and Bi's in Bi₂Se₃ by over half."], "caution": "Some of these results are doubtful; see the notes after them.", "values": {"sites": {"Rh": {"Vzz_1e21_V_per_m2": -0.57, "asymmetry": 0.0}, "Cu": {"Vzz_1e21_V_per_m2": 0.53, "asymmetry": 0.0, "Vzz_axis": "along c", "isotope": "63Cu", "quadrupole_coupling_size_MHz": 2.84, "highest_NQR_line_MHz": 1.42}, "In": {"Vzz_1e21_V_per_m2": -7.03, "asymmetry": 0.75, "isotope": "115In", "quadrupole_coupling_size_MHz": 131, "highest_NQR_line_MHz": 20.9}}}, "structure": {"cell": {"a": 4.508, "c": 3.246}, "sites": [["Rh", "1a", 0, 0, 0], ["Cu", "1c", 0.5, 0.5, 0], ["In", "2e", 0, 0.5, 0.5]], "relaxed_in": "r²SCAN", "starting_structure": "a calculated one from the Alexandria database"}, "ground_state": {"method": "r²SCAN", "program": "dft", "energy_above_hull_meV_per_atom": 110, "magnetic_order": "none"}, "notes_on_the_results": {"notes": ["At Cu, a coarser mesh of k-points changes the gradient by 6%.", "By Löwdin's projections, Cu's d orbitals hold 9.77 electrons, and dxy + dx²−y² − (dxz + dyz)/2 − dz² is 0.00, with z along the axis of Vzz. These counts move charge from anions to cations, so they compare only between sites with like neighbours, and to about 0.03 electron. A positive imbalance makes Vzz more positive, but uneven p orbitals, which aren't counted, often outweigh it.", "At Rh and In, a coarser mesh of k-points may change the gradient by up to a quarter, or by 0.04 × 10²¹ V/m² where it is small.", "The remaining notes are on the crystal's structure and ground state.", "The crystal's relaxation began in space group Pmm2 with 4 atoms in the primitive cell, and ended within 0.03 Å of the higher symmetry of space group P4/mmm."]}, "run_times": {"this_property": ["r²SCAN single point with electric field gradients, 2 runs (4 atoms): 25 s (5,746 k-points) and 28 s (14,904 k-points) on 16 vCPUs.", "r²SCAN single point (4 atoms, 3,146 k-points): 33 s on 4 vCPUs (AMD EPYC).", "Together these used 16 vCPU-minutes."]}}